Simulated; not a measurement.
{"formula": "LiV3O8", "space_group": "P2_1/m", "property": "the electronic and static permittivities, Born charges and optical vibrations at Γ", "method": {"name": "the dielectric response, starting from the crystal as relaxed in RPBE", "program": "our DFT code", "run_in": "RPBE", "as_run": ["Our DFT code calculated the response to a field and the vibrations at Γ by perturbation theory in RPBE, for the relaxed crystal."], "by_quantity": ["birefringence: RPBE, of the electrons alone, at long wavelengths; in size", "refractive index: RPBE, of the electrons alone, at long wavelengths"], "in_general": "Perturbation theory gives the electronic permittivity and, except in most magnets, the Born charges. Where it can't take the ground state's functional, another stands in. Harmonic vibrations give the ions' part. Against measurements, r²SCAN's electronic permittivity was typically 5% off (HSE06's 2%), at worst 31% high or 66% low, and the top frequency 3%. Across 120 crystals, r²SCAN's static permittivity was typically 4% off below 20, and 21% above. Our DFT code gives the electrons' response and force constants. A repeat uses VASP. Our own scripts take slopes where runs give only forces or Berry phases, impose symmetry and sum rules, find the modes, and apply Gonze and Lee's formulas."}, "notes": ["Our DFT code calculated the response to a field and the vibrations at Γ by perturbation theory in RPBE, for the relaxed crystal."], "caution": "Some of these results are doubtful; see the notes after them.", "structure": {"cell": {"a": 7.219, "b": 3.592, "c": 12.054, "beta": 104.8}, "sites": [["Li", "2e", 0.1821, 0.25, 0.1841], ["V", "2e", 0.687, 0.25, 0.037], ["V", "2e", 0.7289, 0.25, 0.3116], ["V", "2e", 0.8834, 0.25, 0.584], ["O", "2e", 0.0443, 0.25, 0.4255], ["O", "2e", 0.1873, 0.25, 0.6737], ["O", "2e", 0.3995, 0.25, 0.9617], ["O", "2e", 0.5097, 0.25, 0.2375], ["O", "2e", 0.6907, 0.25, 0.4601], ["O", "2e", 0.7916, 0.25, 0.6937], ["O", "2e", 0.809, 0.25, 0.9401], ["O", "2e", 0.8483, 0.25, 0.1708]], "relaxed_in": "RPBE", "starting_structure": "a calculated one from the Materials Project"}, "values": {"electronic_permittivity": 5.15, "static_permittivity": null, "refractive_index": 2.269, "birefringence": 0.727, "lowest_optical_vibration_at_Γ_in_cm⁻¹": -79, "highest_vibration_at_Γ_without_the_longitudinal_shift_in_cm⁻¹": 1015, "highest_vibration_at_Γ_with_the_longitudinal_shift_in_cm⁻¹": 1021}, "notes_on_the_results": {"notes": ["Electronic permittivity ε∞, with the ions held: 6.64 along b, and from 3.42 to 5.38 in the plane of a and c, with a mean of 5.15. Well below the gap and above the vibrations, the mean gives a refractive index of 2.269, and the birefringence is 0.727.", "Born charges in e, as means over directions, with their range over an element's sites: Li +1.54, V +4.57 to +5.57, O −2.92 to −1.26.", "The static permittivity is too unsure to count as a result. A vibration at Γ is imaginary, at 79i cm⁻¹, so in RPBE the crystal would distort, unless zero-point motion or heat holds it. The ions' response holds only at a minimum. Moving the atoms along the vibration at 79i cm⁻¹ would lower the space group to P2_1. From the electrons and the real vibrations alone, the static permittivity would be 50.3 along b, and from 30.9 to 54.4 in the plane of a and c, with a mean of 45.2.", "Optical vibrations at Γ, without the longitudinal shift, run from 79i to 1015 cm⁻¹, and number 69. Other imaginary ones lie at 79i, 38i and 28i cm⁻¹. The lowest one's kinetic energy is 89% Li, and the highest one's 74% O and 26% V. With the field that a long polar wave brings, the highest frequency in any direction is 1021 cm⁻¹."], "on_the_method": {"caveats": ["The static permittivity is too unsure to count as a result. A vibration at Γ is imaginary, at 79i cm⁻¹, so in RPBE the crystal would distort, unless zero-point motion or heat holds it.", "Other imaginary ones lie at 79i, 38i and 28i cm⁻¹."]}}, "run_times": {"this_calculation": ["Our DFT code, RPBE DFPT Γ-point phonons, permittivity and Born charges with their ground state (24 atoms, 48 k-points, further k-points of its own for the field's response): 69 s on 16 vCPUs (Intel Xeon)."]}}